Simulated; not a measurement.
{"formula": "KHg2", "space_group": "Imma", "property": "optical response and colour of a metal", "method": {"name": "r²SCAN", "program": "dft", "known_error": "In our tests on 21 metals, its reflectance near 633 nm missed the measured one by 4 percentage points in the median, but by 19 to 28 in copper, TiN and AuAl₂, and in an earlier test by 38 in VN."}, "notes": ["The spectrum is that of independent particles, without local fields or spin–orbit coupling. The free electrons' damping isn't calculated, but taken as 0.1 eV. The transitions between bands are smeared by 0.1 eV, and their lifetimes, which would smooth peaks and dips, are left out.", "A reflectance is a flat surface's at normal incidence, and the colour is that of its mirror reflection in daylight. They and ε are means over polarisations. The film is free-standing and has that mean ε, and the sunlight is AM1.5G. The sphere is far smaller than the wavelength, and a value for a range is a mean over photon energy. The dip is the lowest clear local minimum from 390 to 750 nm, and its place is only rough.", "The lowest plasmon is taken as the first energy at which ε₁ rises through zero with an ε₂ under 2, or under 5 if that zero is sharp. The strongest peak of energy loss can lie far higher."], "structure": {"cell": {"a": 5.268, "b": 8.032, "c": 9.007}, "sites": [["K", "4e", 0, 0.25, 0.0482], ["Hg", "8h", 0, 0.0552, 0.6638]], "relaxed_in": "r²SCAN", "starting_structure": "a measured one from the Crystallography Open Database"}, "values": {"unscreened_plasma_energy_of_free_electrons_eV": 4.23, "least_unscreened_plasma_energy_over_polarisations_eV": 3.85, "polarisation_of_plasmon_and_onset": "along b", "lowest_plasmon_eV": 2.11, "interband_onset_eV": null, "width_of_clear_window_above_plasmon_eV": 0.31, "reflectance_percent": {"450 nm": 34, "550 nm": 22, "633 nm": 32, "650 nm": 36}, "permittivity_at_633_nm": {"ε1": 2.4, "ε2": 3.8}, "dip_in_reflectance": {"wavelength_nm": 570, "reflectance_percent": 21}, "interband_ε2": {"0.5 eV": 21, "0.75 eV": 14, "1 eV": 11, "1.25 eV": 4.6, "1.5 eV": 3.2, "2 eV": 3.5, "3 eV": 13, "5 eV": 2.8}, "colour_CIELAB": {"L*": 58, "a*": 10, "b*": -13, "C*": 16}, "sunlight_absorbed_by_an_opaque_piece_percent": 50, "daylight_through_a_10_nm_film_percent": 57, "width_of_hyperbolic_range_eV": 0.01, "absorption_of_a_small_sphere_in_water_um2_per_um3": {"400 to 700 nm": 16, "700 to 1350 nm": 20}, "mean_interband_ε2_from_800_to_2500_nm": 9.7}, "ground_state": {"method": "r²SCAN", "program": "dft", "energy_above_hull_meV_per_atom": 0, "magnetic_order": "none"}, "notes_on_the_results": {"notes": ["The free electrons' plasma energy is 4.23 eV (4.3 along a, 4.5 along b and 3.9 along c). The plasmon is given for light polarised along b, where the crystal conducts best. With the transitions between bands, the lowest plasmon lies at 2.11 eV, where that polarisation's ε₁ rises through zero and ε₂, with the free electrons' part, is 1.0. By axis, the lowest plasmons are: 6.59 eV (a zero at 1.65 eV is too damped) along a, 2.11 eV along b and 6.52 eV (a zero at 1.53 eV is too damped) along c.", "Up to 8 eV, the mean ε₂ of the transitions between bands has a local peak of 13 at 3.0 eV. For light polarised along b, the ε₂ of the transitions between bands is already over 1 at 0.3 eV, the lowest energy that is looked at, so no onset is given. But it falls under 1 higher up. Counting only energies below 5 eV, it stays there longest from 1.71 eV, and that stretch ends at 2.42 eV. It stays under 1 from the plasmon up to 2.42 eV, which is a clear window of 0.31 eV.", "At 633 nm, by axis, ε is 2.8 + 4.7i along a, −1.3 + 1.1i along b and 5.6 + 5.6i along c. Depending on the polarisation, it reflects 23% along a, 48% along b and 26% along c, a contrast of 26 points by the unrounded values.", "Between 0.5 and 5 eV, a small sphere of it in water absorbs with its most prominent peak at 4.66 eV, where its cross-section for each volume is 177 μm² per μm³ and ε is −3.1 + 2.0i for the polarisation that absorbs most. The sphere's plasmon needs ε₁ near −3.5 and a small ε₂.", "From 2.98 eV to 4.20 eV, ε₁ is negative for one polarisation and positive for another, and that is the widest of several such stretches. But to count as hyperbolic it has to be larger in size than ε₂ in both, and no such range is 0.05 eV wide. Within that stretch it comes nearest at 3.61 eV, where ε is −5.0 + 9.0i along a, 4.1 + 7.3i along b and −4.8 + 9.4i along c."]}, "run_times": {"this_property": ["r²SCAN single point with independent-particle optics (6 atoms, 360 k-points, 52 empty bands): 12 min on 4 vCPUs (AMD EPYC)."]}}